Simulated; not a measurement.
{"formula": "La3BO3N2", "space_group": "Pnma", "property": "band gap under pressure", "method": {"name": "r²SCAN, from cells of slightly less and more volume with the shape and atoms relaxed, at 0 K", "program": "dft", "known_error": "In our tests of r²SCAN on nine mostly stiff crystals without moments, the gap's dE/d ln V was on average 1.0 eV from the measured one and its dE/dP 7 meV per GPa, though a soft crystal's error per GPa can be many times that."}, "notes": ["The remaining notes are on the crystal's structure and ground state.", "The gap in r²SCAN is typically 20 to 30% too narrow, by our tests."], "caution": "Some of these results are doubtful; see the notes after them.", "structure": {"cell": {"a": 12.721, "b": 3.706, "c": 11.029}, "sites": [["La", "4c", 0.1146, 0.25, 0.1101], ["La", "4c", 0.1275, 0.25, 0.7253], ["La", "4c", 0.3844, 0.25, 0.9172], ["B", "4c", 0.2902, 0.25, 0.4181], ["O", "4c", 0.4032, 0.25, 0.4211], ["O", "4c", 0.4464, 0.25, 0.7102], ["O", "4c", 0.4668, 0.25, 0.1102], ["N", "4c", 0.2329, 0.25, 0.5319], ["N", "4c", 0.2384, 0.25, 0.3002]], "relaxed_in": "r²SCAN", "starting_structure": "a calculated one from the Materials Project"}, "values": {"gap_slope_with_pressure_meV_per_GPa": -2.7, "gap_slope_with_log_volume_eV": 0.35, "least_direct_gap_slope_with_log_volume_eV": 0.35, "hydrostatic_bulk_modulus_GPa": 133}, "ground_state": {"method": "r²SCAN", "program": "dft", "energy_above_hull_meV_per_atom": 7, "band_gap_eV": 1.5, "magnetic_order": "none"}, "notes_on_the_results": {"notes": ["With 2% less and more volume (steps of 0.02 in ln V), and the shape and atoms relaxed, the pressure changes by +2.79 and −2.54 GPa, which is a bulk modulus of 133 GPa. Each 1% of volume changes a by 0.33%, b by 0.34% and c by 0.33%.", "The r²SCAN gap changes by −7 meV when squeezed and by +7 meV when stretched, so dE/d ln V is 0.35 eV and dE/dP is −2.7 meV per GPa.", "The gap stays direct, so the least direct gap has nearly the same slope.", "A slope of under 1 eV in the volume is within the method's error, so even its sign is unsure."]}, "run_times": {"this_property": ["r²SCAN relaxation in a fixed cell, 8 runs (36 atoms, 84 k-points): from 30 s (3 steps) to 72 s (7 steps) on 16 vCPUs (AMD EPYC), summing to 6.6 min.", "r²SCAN single point with band energies, 3 runs (36 atoms, 20 k-points, bands at 24 k-points): 19 to 21 s each on 16 vCPUs (AMD EPYC), summing to 60 s.", "Together these used 2.0 vCPU-hours."]}}